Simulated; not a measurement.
{"compound": "W2Br8S2", "formula": "Br8S2W2", "g_per_mol": 1071.0, "ligands_with_charges_guessed_from_their_bond_lengths": {"Br": "[Br-], bound 6 by 1 Br, 2 by 1 Br to 2 metal atoms", "S": "[S-2], bound by 1 S"}, "crystal": "The start is a measured structure (Drew and Mandyczewsky, 1970, Journal of the Chemical Society A: Inorganic, Physical, Theoretical (1966-1971) 1970 2815; COD 1527306). As it's used here, it's in P2_1/c and is made of molecules, with 2 Br8S2W2 in a primitive cell.", "method": "Plane-wave PAW DFT in VASP 6.6.1, at 520 eV, without spin–orbit coupling. rev-vdW-DF2 relaxed the crystal, with its cell and in its starting symmetry unless a mode at Γ proved clearly unstable, and the free molecule. r²SCAN-D4, r²SCAN+rVV10 and, in all but the dearest crystals, PBE0-D4 are single points on those structures. The compound is taken to stay this crystal and to evaporate whole: melting, other crystal forms, the loss of a ligand and decomposition weren't calculated, so a value doesn't show that it can be sublimed. Each molecule is in a cube that keeps it over 9 Å from its images, with a dipole correction. The crystal's k-mesh is 3×2×2 for its energies, in a primitive cell of 6.0×9.6×12.7 Å. PBE0's exact exchange is cut off at 7 Å in both phases. No other size of molecule was tried in the vapour. Every method shares rev-vdW-DF2's harmonic vibrations. The crystal has no thermal expansion or disorder, which overstates the entropy of sublimation and the pressure. The gas is ideal, with one conformer and any mirror image. Above its melting point the real pressure is the liquid's, which is lower. The vibrations come from finite differences, of 0.015 Å in the gas and 0.015 Å in the crystal, in a cell of 192 atoms at one k-point, with Phonopy and no dipole–dipole correction. Imaginary modes count as real, and none as under 8 cm⁻¹.", "known_errors": ["In a check against measurements, rev-vdW-DF2 met our marks for enthalpies and temperatures, but missed our mark for changes between like compounds. They're mostly halides, carbonyls, cyclopentadienyls and β-diketonates, with no amide or alkoxide. Some vibrations, single points and gases' shapes were redone after its first scores.", "On 69 measured crystals the enthalpy's mean error was 13% in rev-vdW-DF2, 13% in r²SCAN-D4, 19% in r²SCAN+rVV10 and 11% in PBE0-D4, with biases of +8%, +3%, +17% and +3%. Part of that is the measurements', as two of one compound differ by 13% on average, in the 39 that have several. In rev-vdW-DF2 the change between 92 like pairs was off by 14 kJ/mol (81% of its mean size), with the right sign in 40 of the 53 changes of 10 kJ/mol or more.", "On 29, the kelvins at which a measured pressure is reached were off by 8%, 12%, 8% and 12%, in that order of methods, and the pressures by a mean 1.0, 1.6, 1.0 and 1.7 powers of ten. For the 16 metal-organics, hypothetical packings included, log10 of the calculated pressure over the measured one averaged +1.2, +1.9, +0.1 and +2.4, and 9 M(acac)3's entropies of sublimation were 12 to 20% too high, which r²SCAN+rVV10's high enthalpies offset.", "Hypothetical packings were off by 24% in 25 enthalpies and 15% in 6 temperatures, in rev-vdW-DF2. The worst temperature, ZrBr4's, was off by -44%.", "A second DFT program, our DFT code, repeated 44 early crystals' static energies on the same structures. It differed by a mean 1.5% in r²SCAN+rVV10, but was always lower in rev-vdW-DF2: by 4 to 7% for compounds with carbon, and by up to 18% for halides.", "In small crystals, 680 eV (six tested) or finer grids (five) moved the static energies by 0.6% at most. Another 3 Å on the least vacuum and the mesh's least repeat (eleven) moved them by up to 0.3%, or 2% in SbI3. A larger cell for the vibrations moved six crystals' entropies by up to 1.6%, and their lowest optical modes by up to 7%, but in 39 whose first cell had forces of over 0.04 eV/Å it moved the entropy by up to 6%, and in 17 of those a low mode by 10 to 58%. ", "For a random 30 early molecules of over 35 atoms, a longer search of the gas's shapes, from another seed, gained at most 0.6 kJ/mol (0.3% of the static energy). "], "spin": {"net_unpaired_electrons": "0", "about": "The lowest that was found in r²SCAN, for the molecule in its starting shape. It's held in both phases, with the crystal's molecules parallel. The others may differ in a metal's own spin, and so needn't be a ladder of couplings. The monomer's spin was chosen separately.", "others_in_kJ_per_mol_above_it": {"2": 157, "4": 311, "6": 559}}, "sublimation": [{"change": "W2Br8S2, crystal → W2Br8S2, gas", "static_energy_kJ_per_mol": {"rev-vdW-DF2": 172.7, "r²SCAN-D4": 142.9, "r²SCAN+rVV10": 163.1, "PBE0-D4": 186.1, "range": "43.2 kJ/mol, 26% of their mean size"}, "enthalpy_at_298_K_kJ_per_mol": {"rev-vdW-DF2": 167.7, "r²SCAN-D4": 138.0, "r²SCAN+rVV10": 158.1, "PBE0-D4": 181.1, "range": "43.1 kJ/mol, 27% of their mean size"}, "entropy_at_298_K_and_1_bar_J_per_mol_K": 227, "zero_point_change_kJ_per_mol": -1.9}, {"change": "1/2 W2Br8S2, crystal → WBr4S (the monomer), gas", "static_energy_kJ_per_mol": {"rev-vdW-DF2": 105.2, "r²SCAN-D4": 86.1, "r²SCAN+rVV10": 99.7, "PBE0-D4": 112.6, "range": "26.5 kJ/mol, 26% of their mean size"}, "enthalpy_at_298_K_kJ_per_mol": {"rev-vdW-DF2": 100.3, "r²SCAN-D4": 81.2, "r²SCAN+rVV10": 94.7, "PBE0-D4": 107.7, "range": "26.5 kJ/mol, 28% of their mean size"}, "entropy_at_298_K_and_1_bar_J_per_mol_K": 192, "zero_point_change_kJ_per_mol": -1.7}], "vapour_pressure_over_the_crystal": {"°C": [25, 75, 125, 175], "log10_Pa": {"rev-vdW-DF2": [-2.5, 0.0, 1.8, 3.3], "r²SCAN-D4": [0.8, 2.8, 4.3, 5.5], "r²SCAN+rVV10": [-1.6, 0.8, 2.6, 3.9], "PBE0-D4": [-3.8, -1.1, 0.9, 2.4], "range": [4.6, 3.9, 3.4, 3.1]}, "K_at_which_it_is_133_Pa_(1_Torr)": {"rev-vdW-DF2": 407, "r²SCAN-D4": 329, "r²SCAN+rVV10": 384, "PBE0-D4": 438, "range": "109 K, 28% of their mean size"}, "share_of_the_molecules_there": {"W2Br8S2": {"rev-vdW-DF2": 1.4e-07, "r²SCAN-D4": 6.1e-08, "r²SCAN+rVV10": 1.5e-07, "PBE0-D4": 1.1e-07}, "WBr4S (the monomer)": {"rev-vdW-DF2": 1.0, "r²SCAN-D4": 1.0, "r²SCAN+rVV10": 1.0, "PBE0-D4": 1.0}}}, "parts_of_the_first_static_energy_kJ_per_mol": {"parting_the_rigid_molecules_in_rev-vdW-DF2": 174.7, "their_relaxing_in_the_gas_in_rev-vdW-DF2": -2.0, "the_D4_term_of_r²SCAN-D4": 91.7, "the_D4_term_of_PBE0-D4": 202.9}, "in_rev-vdW-DF2": {"mean_bonds_Å": {"measured": {"W–S": 2.079, "W–Br": 2.579}, "relaxed_crystal": {"W–S": 2.103, "W–Br": 2.602}, "gas": {"W–S": 2.101, "W–Br": 2.621}}, "crystal": {"density_g_per_cm3": 5.144, "short_contacts_between_molecules_Å": {"S···S": 3.5, "Br···S": 3.57, "Br···Br": 3.65, "W···Br": 4.37}, "lowest_optical_modes_at_Γ_cm-1": "25 28 30 32 33 33 38 39 44 46 50 54", "space_group": "P2_1/c", "hall_symbol": "-P 2ybc", "cell_Å_and_degrees": [9.642, 5.96, 12.733, 90.0, 109.079, 90.0], "fractional_sites": "W 0.7640 0.5556 0.9556; Br 0.6055 0.2790 0.8278; Br 0.8062 0.7364 0.7951; Br 0.7927 0.2820 0.1078; Br 0.9933 0.7459 0.0781; S 0.6113 0.7798 0.9835"}, "gas": {"W2Br8S2": {"search": "The learned potential OrbMol-v2 relaxed 8 shaken starts, with any groups turned, and no other isomer tried. DFT relaxed the shape that it has in the crystal's start, and the potential's lowest. They ended within 0.3 kJ/mol.", "ligand_atoms_at_bonding_distance": "W has 5 Br and 1 S (×2)", "dipole_D": 0.0, "symmetry_within_0.3_Å": {"symmetry_number": 2}, "lowest_modes_cm-1": "29 33 35 36 48 62 66 74 90 93 94 107", "structure_Å": "W 1.338 1.782 -0.253; W -1.338 -1.782 0.253; Br 0.985 2.926 -2.398; Br 2.653 0.090 -1.455; Br -0.690 2.889 0.587; Br -2.653 -0.090 1.455; Br -0.985 -2.926 2.398; Br 0.690 -2.889 -0.587; Br 0.978 0.050 1.533; Br -0.978 -0.050 -1.533; S 2.850 2.925 0.654; S -2.850 -2.925 -0.654"}, "WBr4S (the monomer)": {"search": "The learned potential OrbMol-v2 relaxed 32 shaken starts, with its groups turned and its ligands swung about the metal. DFT relaxed the shape that it has in the crystal's start, and the potential's lowest. They ended within 0.3 kJ/mol.", "net_unpaired_electrons": 0, "ligand_atoms_at_bonding_distance": "W has 4 Br and 1 S", "dipole_D": 0.67, "symmetry_within_0.3_Å": {"symmetry_number": 4}, "lowest_modes_cm-1": "34 97 97 115 139 146 146 181 240 250 250 548", "structure_Å": "W 0.153 0.048 -0.169; Br -1.264 -1.715 -1.128; Br 1.236 -1.733 1.131; Br -1.719 1.581 -0.597; Br 0.781 1.562 1.661; S 1.532 0.484 -1.691"}}}, "run_times": ["r²SCAN single point on a molecule, to choose its spin, in VASP, 7 runs (6 to 12 atoms): 66 to 551 s each on 16 vCPUs (AMD EPYC, Intel Xeon).", "rev-vdW-DF2 relaxation of a crystal and its cell in VASP (24 atoms): 697 s on 16 vCPUs (AMD EPYC).", "rev-vdW-DF2 force constants of a crystal by finite differences in VASP, 5 runs (192 atoms): 15,841 to 22,870 s each on 16 vCPUs (AMD EPYC, Intel Xeon).", "phonons and free energies from the force constants, in Phonopy (24 atoms): 2 s on 4 vCPUs (AMD EPYC).", "single points on a crystal, up to r²SCAN+rVV10, in VASP (24 atoms): 348 s on 16 vCPUs (AMD EPYC).", "single points on a crystal, up to PBE0, in VASP (24 atoms): 3,988 s on 16 vCPUs (AMD EPYC).", "rev-vdW-DF2 single point on a molecule in its crystal's shape, in VASP (12 atoms): 81 s on 16 vCPUs (AMD EPYC).", "a search of a molecule's shapes, with the learned potential OrbMol-v2, 2 runs (6 to 12 atoms): 16 to 27 s each on 8 vCPUs (AMD EPYC).", "rev-vdW-DF2 relaxation of a molecule in VASP, 4 runs (6 to 12 atoms): 271 to 837 s each on 16 vCPUs (AMD EPYC).", "rev-vdW-DF2 force constants of a molecule by finite differences in VASP, 2 runs (6 to 12 atoms): 562 to 1,255 s each on 16 vCPUs (AMD EPYC).", "single points on a molecule, up to r²SCAN+rVV10, in VASP, 2 runs (6 to 12 atoms): 197 to 301 s each on 16 vCPUs (AMD EPYC).", "single points on a molecule, up to PBE0, in VASP, 2 runs (6 to 12 atoms): 71 to 223 s each on 16 vCPUs (AMD EPYC, Intel Xeon)."]}